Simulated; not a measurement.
{"formula": "ZnBeTe2", "space_group": "P-4m2", "property": "Seebeck coefficient against doping and temperature", "of": {"carriers": "electrons"}, "method": {"name": "Boltzmann equation at a constant relaxation time, on HSE06's bands with spin–orbit coupling, as our own script fitted them to its levels and r²SCAN's", "program": "The DFT code and BoltzTraP2 26.3.1", "known_error": "In our only tests with gaps over 1 eV in r²SCAN, on three oxides and TiCoSb, whose gaps reach 2.2 eV, it fell short of all 14 measured coefficients, typically by a third."}, "notes": ["BoltzTraP2 interpolated the bands from 237 k-points that symmetry leaves distinct, and misses further points near the edges by about 1 meV.", "Each mass is that of one parabolic band with as many electrons and the same conductivity or Seebeck coefficient.", "The values without an axis are for grains of all orientations side by side.", "While one sign of carrier conducts, the coefficient depends on how the relaxation time changes with energy, and not on its length. The second set of values has scattering in proportion to the density of states, which in doped crystals missed measurements by more, nearly always falling short, and sometimes had the wrong sign.", "Doping only moves the Fermi level in the static crystal's bands, which is crude at 10²¹ per cm³. Phonon drag and polarons are left out, and whether the crystal can be so doped or so heated isn't calculated.", "The remaining notes are on the crystal's structure and ground state.", "The gap in r²SCAN+rVV10 is typically 20 to 30% too narrow, by our tests.", "With spin–orbit coupling a gap in r²SCAN+rVV10 is usually too narrow, so it needn't be nearer the real one than the gap without."], "structure": {"cell": {"a": 4.132, "c": 5.899}, "sites": [["Zn", "1a", 0, 0, 0], ["Be", "1c", 0.5, 0.5, 0.5], ["Te", "2g", 0, 0.5, 0.2703]], "relaxed_in": "r²SCAN+rVV10", "starting_structure": "a calculated one, made by putting other elements into a structure from the Materials Project or the Crystallography Open Database and relaxing it with the learned potential PET-OMat"}, "values": {"net_doping_per_cm3": [1e+18, 1e+19, 1e+20, 1e+21], "seebeck_coefficient_microvolt_per_K": {"300 K": [-347, -166, -76, -48], "600 K": [-478, -290, -166, -91], "900 K": [-595, -402, -244, -128]}, "seebeck_coefficient_with_scattering_by_density_of_states_microvolt_per_K": {"300 K": [-288, -110, -8, -25], "600 K": [-380, -189, -44, -42], "900 K": [-451, -257, -94, -56]}, "seebeck_coefficient_by_axis_microvolt_per_K": {"a": {"300 K": [-351, -170, -84, -48], "600 K": [-489, -301, -177, -92], "900 K": [-609, -416, -254, -130]}, "c": {"300 K": [-342, -161, -66, -48], "600 K": [-463, -275, -149, -90], "900 K": [-575, -382, -227, -125]}}, "conductivity_over_relaxation_time_1e18_per_ohm_m_s": {"300 K": [0.083, 0.79, 6.2, 58], "600 K": [0.071, 0.7, 6.1, 58], "900 K": [0.064, 0.64, 6.0, 57]}, "conductivity_over_relaxation_time_by_axis_1e18_per_ohm_m_s": {"a": {"300 K": [0.067, 0.65, 5.4, 57], "600 K": [0.061, 0.6, 5.6, 57], "900 K": [0.058, 0.58, 5.7, 57]}, "c": {"300 K": [0.12, 1.1, 7.6, 59], "600 K": [0.093, 0.89, 7.2, 59], "900 K": [0.077, 0.76, 6.8, 58]}}, "fermi_level_above_the_conduction_band_bottom_eV": {"300 K": [-0.04, 0.04, 0.19, 0.43], "600 K": [-0.14, -0.02, 0.15, 0.42], "900 K": [-0.29, -0.1, 0.1, 0.4]}, "conductivity_mass_in_electron_masses": {"300 K": [0.34, 0.36, 0.46, 0.49], "600 K": [0.39, 0.4, 0.46, 0.49], "900 K": [0.44, 0.44, 0.47, 0.49]}, "seebeck_mass_in_electron_masses": {"300 K": [0.32, 0.33, 0.57, 1.6], "600 K": [0.44, 0.47, 0.77, 1.6], "900 K": [0.73, 0.76, 1.0, 1.6]}, "highest_power_factor_over_relaxation_time_1e10_W_per_m_K2_s": {"300 K": 14, "600 K": 48, "900 K": 94}, "doping_at_that_power_factor_per_cm3": {"300 K": 8e+20, "600 K": 1e+21, "900 K": 1e+21}, "seebeck_coefficient_at_that_power_factor_microvolt_per_K": {"300 K": -53, "600 K": -91, "900 K": -128}, "with_a_coefficient_of_at_least_100_microvolt_per_K": {"highest_power_factor_over_relaxation_time_1e10_W_per_m_K2_s": {"300 K": 2.3, "600 K": 47}, "doping_at_that_power_factor_per_cm3": {"300 K": 3e+19, "600 K": 8e+20}, "seebeck_coefficient_at_that_power_factor_microvolt_per_K": {"300 K": -101, "600 K": -101}}, "gap_of_these_bands_eV": 2.21}, "ground_state": {"method": "r²SCAN+rVV10", "program": "dft", "energy_above_hull_meV_per_atom": 18, "magnetic_order": "none"}, "notes_on_the_results": {"notes": ["The bands are r²SCAN's, corrected by a fit to HSE06's own levels at 63 k-points. Near the edges the fit misses a point that is left out of it by about 2 meV, on average.", "The bands have a gap of 2.21 eV, against a gap of 1.77 eV in r²SCAN with spin–orbit coupling.", "Within 0.3 eV of their bottom, the conduction bands have minima at M (one valley), at a point near k = (0, 0, 0.12) (2 valleys, 0.22 eV higher) and at M (one valley, shared by 2 bands, 0.28 eV higher). Here k is in the reciprocal axes of the conventional cell. Valleys with a barrier of under 15 meV between them count as one.", "The highest power factor is sought among the dopings of 10¹⁷ to 10²¹ per cm³ that give the coefficient the carriers' own sign, and leave the Fermi level within 0.5 eV of the gap. At 600 and 900 K it is still rising at one of those limits. At 300 and 600 K its coefficient is under 100 μV/K in size, so the carriers' own conduction of heat would leave a poor thermoelectric."]}, "run_times": {"this_property": ["r²SCAN single point, 2 runs (4 atoms): 4 s (96 k-points) and 8 s (392 k-points) on 4 vCPUs (AMD EPYC).", "r²SCAN single point with band energies, 3 runs (4 atoms, 96 k-points): from 4 s (bands at 16 k-points) to 9 s (bands at 79 k-points) on 4 vCPUs (AMD EPYC), summing to 19 s.", "r²SCAN+SOC single point with band energies, 6 runs (4 atoms, 96 k-points): from 6 s (bands at 14 k-points) to 28 s (bands at 63 k-points) on 4 vCPUs (Intel Xeon), summing to 83 s.", "r²SCAN+SOC single point with band energies (4 atoms, 96 k-points, bands at 129 k-points): 10 s on 16 vCPUs (AMD EPYC).", "Gaussian-process model of a hybrid's correction to the bands, 3 runs: 1 to 2 s each on 4 vCPUs, summing to 4 s.", "HSE06+SOC single point with band energies, 2 runs (4 atoms, 64 k-points, light settings): 31 s (bands at 28 k-points) and 39 s (bands at 20 k-points) on 16 vCPUs (AMD EPYC).", "BoltzTraP2, band interpolation and Boltzmann transport (4 atoms, 14 bands, 237 irreducible k-points): 25 s on 4 vCPUs (AMD EPYC).", "BoltzTraP2, band interpolation and search for valleys (4 atoms, 14 bands, 237 irreducible k-points): 19 s on 4 vCPUs (AMD EPYC).", "Together these used 32 vCPU-minutes."]}}